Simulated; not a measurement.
{"formula": "Hf2Pd2Ga3", "space_group": "C2/m", "property": "optical response and colour of a metal", "method": {"name": "r²SCAN", "program": "dft", "known_error": "In our tests on 21 metals, its reflectance near 633 nm missed the measured one by 4 percentage points in the median, but by 19 to 28 in copper, TiN and AuAl₂, and in an earlier test by 38 in VN."}, "notes": ["The spectrum is that of independent particles, without local fields or spin–orbit coupling. The free electrons' damping isn't calculated, but taken as 0.1 eV. The transitions between bands are smeared by 0.1 eV, and their lifetimes, which would smooth peaks and dips, are left out.", "A reflectance is a flat surface's at normal incidence, and the colour is that of its mirror reflection in daylight. They and ε are means over polarisations. The film is free-standing and has that mean ε, and the sunlight is AM1.5G. The sphere is far smaller than the wavelength, and a value for a range is a mean over photon energy.", "The lowest plasmon is taken as the first energy at which ε₁ rises through zero with an ε₂ under 2, or under 5 if that zero is sharp. The strongest peak of energy loss can lie far higher. Over 8 eV ε₁ often grazes zero, so the plasmon can be many eV wide, and another zero could have counted. Its energy hasn't been tested against measurement."], "structure": {"cell": {"a": 9.738, "b": 3.926, "c": 6.694, "beta": 114.3}, "sites": [["Hf", "4i", 0.364, 0, 0.2306], ["Pd", "4i", 0.1142, 0, 0.4272], ["Ga", "2a", 0, 0, 0], ["Ga", "4i", 0.3418, 0, 0.7895]], "relaxed_in": "r²SCAN", "starting_structure": "a calculated one from the Alexandria database"}, "values": {"unscreened_plasma_energy_of_free_electrons_eV": 3.48, "least_unscreened_plasma_energy_over_polarisations_eV": 2.68, "polarisation_of_plasmon_and_onset": "in the direction in which the crystal conducts best", "lowest_plasmon_eV": 14.98, "interband_onset_eV": null, "reflectance_percent": {"450 nm": 53, "550 nm": 57, "633 nm": 57, "650 nm": 57}, "permittivity_at_633_nm": {"ε1": 2.6, "ε2": 27}, "interband_ε2": {"0.5 eV": 33, "0.75 eV": 36, "1 eV": 32, "1.25 eV": 27, "1.5 eV": 31, "2 eV": 26, "3 eV": 15, "5 eV": 9.2}, "colour_CIELAB": {"L*": 80, "a*": -2, "b*": 3, "C*": 3}, "sunlight_absorbed_by_an_opaque_piece_percent": 43, "daylight_through_a_10_nm_film_percent": 18, "width_of_hyperbolic_range_eV": 0.0, "absorption_of_a_small_sphere_in_water_um2_per_um3": {"400 to 700 nm": 13, "700 to 1350 nm": 4.0}, "mean_interband_ε2_from_800_to_2500_nm": 32}, "ground_state": {"method": "r²SCAN", "program": "dft", "energy_above_hull_meV_per_atom": 77, "magnetic_order": "none"}, "notes_on_the_results": {"notes": ["The free electrons' plasma energy is 3.48 eV (4.0 along b, 3.6 at 53° from c and 2.7 at 29° from a). The plasmon is given for light polarised in the direction in which the crystal conducts best. That polarisation's ε₁ first rises through zero at 0.54 eV, but with an ε₂ of 43 that is too damped to count as a plasmon. The lowest zero that is sharp, or has little loss, is the plasmon at 14.98 eV.", "For light polarised in the direction in which the crystal conducts best, the ε₂ of the transitions between bands is already over 1 at 0.3 eV, the lowest energy that is looked at, so no onset is given. A clear window, in which it stays under 1 just above the plasmon, is looked for only where the plasmon lies under 5 eV.", "At 633 nm, depending on the polarisation, the reflectance runs from 52 to 61%, a contrast of 9 points.", "The absorption of a small sphere of it in water has no strong, clear peak between 0.5 and 5 eV, but rises to 51 μm² per μm³ by 5 eV. The sphere's plasmon needs ε₁ near −3.5 and a small ε₂.", "From 3.30 eV to 6.18 eV, ε₁ is negative for one polarisation and positive for another, and that is the widest of several such stretches. But to count as hyperbolic it has to be larger in size than ε₂ in both, and no such range is 0.05 eV wide. Within that stretch it comes nearest at 3.55 eV, where ε is −2.6 + 11i at 43° from a and 2.4 + 10i along b."]}, "run_times": {"this_property": ["r²SCAN single point with independent-particle optics (7 atoms, 525 k-points, 120 bands, k·p interpolation between the k-points): 5.5 min on 4 vCPUs (Intel Xeon)."]}}